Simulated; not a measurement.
{"formula": "Mg6CrO8", "space_group": "Fm-3m", "property": "relaxed structure and formation energy", "method": {"name": "r²SCAN+U (U = 1 eV on Cr)", "program": "dft", "known_error": "On oxides and halides with a U in our tests, it missed measured formation enthalpies by 0.03 eV per atom and volumes by 1% on average. Its competing phases and elements may have used any of our builds. Put on one zero, their energies agreed within 0.13 meV per atom in nine of ten, but about one magnetic run in fifty ended in another state."}, "notes": ["A learned potential took the relaxation's first steps, and DFT finished it. No distortion of lower symmetry was looked for, except any that an order of spins or orbitals brings, so the crystal may be unstable against one.", "The hull is built from a list of measured and predicted phases of these elements, in the same method. Most of those were relaxed by a learned potential and then loosely by DFT, which in a few left the potential's cell as it was.", "The energies of the metals with a U, and of O₂, F₂ and Cl₂, each have a shift that is fitted to measured formation enthalpies.", "A label such as O1 counts that element's sites, in the structure's order.", "The formation energy is relative to hcp Mg, Cr's fitted energy and O₂'s fitted energy.", "Our list of phases has no other structure of this formula, so none was compared.", "r²SCAN+U can choose the wrong magnetic order, or give one to a crystal that really has none."], "caution": "Some of these results are doubtful; see the notes after them.", "structure": {"cell": {"a": 8.378}, "sites": [["Mg", "24d", 0, 0.25, 0.25], ["Cr", "4a", 0, 0, 0], ["O", "8c", 0.25, 0.25, 0.25], ["O", "24e", 0.2294, 0, 0]], "relaxed_in": "r²SCAN+U (U = 1 eV on Cr)", "before_relaxation": {"source": "a calculated one from the Alexandria database", "space_group": "Fm-3m", "cell": {"a": 8.485}, "sites": [["Mg", "24d", 0, 0.25, 0.25], ["Cr", "4a", 0, 0, 0], ["O", "8c", 0.25, 0.25, 0.25], ["O", "24e", 0.2308, 0, 0]]}}, "values": {"formation_energy_eV_per_atom": -2.842, "energy_above_hull_meV_per_atom": 26, "band_gap_eV": 0.97, "gap_is_direct": false, "least_direct_gap_eV": 1.07, "density_g_per_cm3": 3.68, "volume_Å3_per_atom": 9.8, "magnetic_order": "ferromagnetic", "kind_of_order_is_decided_in_this_method": false, "net_moment_μB_per_formula_unit": 2.0, "dimensions_of_bonding": 3, "is_polar": false, "nearest_neighbours_Å": {"Cr–O": 1.92, "Mg–O": 2.09}, "neighbours": {"Mg": "6 O (2 at 2.09 and 4 at 2.10 Å) [MgO₆ octahedron, angles 81 to 99°]", "Cr": "6 O at 1.92 Å [CrO₆ octahedron]", "O1": "6 Mg at 2.09 Å", "O2": "1 Cr at 1.92 Å and 4 Mg at 2.10 Å"}, "shortest_distances_of_other_pairs_Å": {"Mg–Mg": 2.96, "Mg–Cr": 2.96}, "lowest_mixture_of_other_formulas": [{"formula": "MgO", "space_group": "Fm-3m", "share_of_atoms": 0.711, "formation_energy_eV_per_atom": -3.047, "structure_is_from": "the Materials Project"}, {"formula": "MgCr2O4", "space_group": "Fd-3m", "share_of_atoms": 0.156, "formation_energy_eV_per_atom": -2.621, "structure_is_from": "the Materials Project"}, {"formula": "MgCrO4", "space_group": "Cmcm", "share_of_atoms": 0.133, "formation_energy_eV_per_atom": -2.205, "structure_is_from": "the Materials Project"}], "energy_above_that_mixture_meV_per_atom": 26}, "notes_on_the_results": {"notes": ["Through its 6 O, Mg shares edges with 8 Mg and 2 Cr, and corners with 6 Mg (Mg–O–Mg 171 to 180°). Through its 6 O, Cr shares edges with 12 Mg.", "The relaxed crystal is itself among the listed phases, one built by analogy with a form of Mg₆MnO₈.", "The magnetic order is undecided, since the lowest states are too close to rank with confidence.", "The gap depends on the order: in r²SCAN+U and on the same k-points, another state, with opposed spins and no net moment, has a gap that is 0.12 eV wider.", "Occupations of the d shells' natural orbitals, out of 1 for each spin, with U = 1 eV on Cr: Cr, majority 0.99 × 2, 0.41 × 2, 0.28 and minority 0.35 × 2, 0.19, 0.15 × 2.", "The electrons with a U may settle in several states, and this is the lowest that a search found in this cell. The orbitals with a U have less symmetry than the starting structure, and the atoms were free to follow.", "The band gap is indirect, from X to L. Both edges of the gap belong to the majority spin. The least direct gap within one spin lies at L.", "In our tests on oxides of tetravalent or pentavalent Cr, so narrow a gap in r²SCAN with a U was typically a quarter of HSE06's. So it may be several times too narrow, though the only one that we could set against measurement was too wide."]}, "run_times": {"relaxation_and_ground_state": ["The learned potential PET-OMat, first guess at the structure, which DFT may not use (15 atoms): 11 s on 4 vCPUs (AMD EPYC).", "r²SCAN+U single point (15 atoms, 4×4×4 k-mesh, spin-polarised): 14 s on 4 vCPUs (AMD EPYC).", "r²SCAN+U search for the lowest filling of the orbitals, 2 runs (15 atoms, 16 k-points, spin-polarised, light settings): 7 s to 2.1 min each on 4 vCPUs (AMD EPYC).", "r²SCAN+U single point, 8 runs (15 atoms): from 8 s (108 k-points, light settings) to 16 s (108 k-points, spin-polarised, light settings) on 4 vCPUs (AMD EPYC), summing to 1.7 min.", "r²SCAN+U single point, 3 runs (spin-polarised): from 10 s (30 atoms, 54 k-points, light settings) to 13 s (30 atoms, 64 k-points, light settings) on 16 vCPUs (AMD EPYC), summing to 34 s.", "r²SCAN+U relaxation, 5 runs (spin-polarised): from 11 s (15 atoms, 5×5×5 k-mesh, 5 steps) to 30 s (30 atoms, 200 k-points, 2 steps) on 16 vCPUs (AMD EPYC), summing to 77 s.", "r²SCAN+U single point with band energies, 2 runs (15 atoms, 400 k-points, spin-polarised): 9 s (bands at 27 k-points) and 16 s (bands at 102 k-points) on 16 vCPUs (AMD EPYC).", "Together these used 54 vCPU-minutes."]}}